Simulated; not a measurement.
{"formula": "Ag2CuInF6", "space_group": "P2_1/c", "property": "magnetic ground state among collinear orders", "method": {"name": "r²SCAN", "program": "dft", "known_error": "On oxides and halides that come out as metals without a U in our tests, it told rightly whether a magnet has a net moment or is an antiferromagnet in 25 of 44, and gave moments to 32 of 38 that have no magnetic order. Its competing phases and elements may have used any of our builds. Put on one zero, their energies agreed within 0.13 meV per atom in nine of ten, but about one magnetic run in fifty ended in another state."}, "notes": ["The moments are spins alone, and a site's is that within a sphere whose radius is about 0.4 of its atom's shortest bond.", "Without a U, r²SCAN can turn an insulating oxide or halide with moments into a metal.", "r²SCAN can give a metal moments that are too large, or that the real one lacks, and can choose the wrong order."], "caution": "Some of these results are doubtful; see the notes after them.", "structure": {"cell": {"a": 5.822, "b": 6.014, "c": 9.68, "beta": 125.7}, "sites": [["Ag", "4e", 0.2294, 0.0584, 0.7487], ["Cu", "2a", 0, 0, 0], ["In", "2d", 0.5, 0, 0.5], ["F", "4e", 0.1575, 0.1891, 0.4509], ["F", "4e", 0.2638, 0.7105, 0.4482], ["F", "4e", 0.3458, 0.0276, 0.2412]], "relaxed_in": "r²SCAN", "starting_structure": "a calculated one from the Alexandria database"}, "values": {"magnetic_order": "ferromagnetic", "kind_of_order_is_decided_in_this_method": false, "net_moment_μB_per_formula_unit": 0.2, "magnetisation_T": 0.017, "site_moments_μB": {"Cu": 0.2}, "spin_polarisation_at_fermi_level_percent": -85, "list_of_orders": [{"order": "parallel spins", "energy_meV_per_magnetic_atom": 0}, {"order": "spins opposed in all of the Cu–Cu pairs at 5.70 Å and none at 5.79 Å", "energy_meV_per_magnetic_atom": 2.3}, {"order": "spins opposed in half of the Cu–Cu pairs at 5.70 Å and half at 5.79 Å", "energy_meV_per_magnetic_atom": 2.9}, {"order": "spins opposed in none of the Cu–Cu pairs at 5.70 Å and all at 5.79 Å", "energy_meV_per_magnetic_atom": 7.6}]}, "ground_state": {"method": "r²SCAN", "program": "dft", "energy_above_hull_meV_per_atom": 126}, "notes_on_the_results": {"notes": ["A second start reached a lower form with another magnetic state, so the kind of order isn't decided.", "By their coarse meshes of k-points, the list's energies can be several meV off.", "The polarisation is averaged over about 0.1 eV, and is negative since it favours the minority spin.", "Started from a learned potential's guess instead, DFT relaxes the crystal into another form, with space group P2_1/c and 13.83 Å³ per atom, which is 4 meV per atom lower. That form has no moments.", "The magnetic order is undecided, since the lowest states are too close to rank with confidence. The values are for one of them.", "This is the lowest state found from nine collinear starts. The list's distances and energies, per Cu, are from rougher runs with fewer k-points, on the structure relaxed from parallel spins. With the full k-points, and relaxed only where that promised a gain, the best other state lies 1.7 meV per Cu higher. The list leaves out further states, from +12.5 up."]}}